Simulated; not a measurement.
{"formula": "CaNi3Ge2", "space_group": "P6/mmm", "property": "Bader charges", "method": {"name": "r²SCAN, with Bader's analysis of the density", "program": "our DFT code", "known_error": "In our tests on over 100 crystals, our DFT code's and VASP's mean charges of an element differed by 0.01 e in the median, and by about 0.3 e at most, in perchlorates, where our DFT code's match a calculation with all the electrons."}, "notes": ["A Bader charge is not an oxidation state: in a salt it's usually smaller, and in an alloy it also counts how the atoms share the space.", "Our own script averages the atoms' charges, and gives any maximum of the density on a bond between two like atoms of a non-metal or metalloid to those atoms.", "Electrons between the atoms, as in an electride, count as an atom's unless the density has a maximum there."], "caution": "The crystal's structure or ground state is in some doubt; see the notes after the results.", "structure": {"cell": {"a": 5.297, "c": 3.669}, "sites": [["Ca", "1a", 0, 0, 0], ["Ni", "3g", 0.5, 0, 0.5], ["Ge", "2c", "1/3", "2/3", 0]], "relaxed_in": "r²SCAN", "starting_structure": "a calculated one from the Alexandria database"}, "values": {"mean_charges_e": {"Ca": 1.4, "Ni": -0.34, "Ge": -0.19}, "mean_basin_volumes_Å3": {"Ca": 13.0, "Ni": 14.7, "Ge": 15.9}}, "ground_state": {"method": "r²SCAN", "program": "our DFT code", "energy_above_hull_meV_per_atom": 41, "magnetic_order": "none"}, "notes_on_the_results": {"notes": ["The remaining notes are on the crystal's structure and ground state.", "The crystal lies 41 meV per atom above another structure of this formula, one built by analogy with a form of SrNi₃Ge₂, in space group P6_3/mmc."]}, "run_times": {"this_property": ["Our DFT code, r²SCAN single point with Bader charges (6 atoms, 1,400 k-points): 16 s on 4 vCPUs (AMD EPYC)."]}}